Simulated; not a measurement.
{"property": "core-level binding energies and their shifts (XPS)", "surface": "bare Cu(111)", "species": "SiH2Br2 (dibromosilane), after a reaction on the surface. It is split into BrH2Si (bonded to the surface's Cu) and Br (bonded to the surface's Cu). Within the adsorbate 1 Br–Si bond opened.", "structure_from": "r²SCAN+rVV10 in our DFT code relaxed it, after a search with a learned potential. That search was for the whole adsorbate and met this product on the way, so other products may lie lower, and the barrier to it wasn't calculated. In that functional it lies at -1.81 eV from the clean slab and the free adsorbate.", "series": ["Core levels of the products of the adsorption of the disubstituted silanes, SiH2X2, on bare Cu(111), changing the group X", "Core levels of the products of the adsorption of SiH2Br2 on the metals, nitrides and oxides that meet in selective deposition, changing the surface"], "slab": "The slab was cut from the bulk crystal, with 4 atomic layers. The lowest 2 are held at the bulk's places. Here its cell has 64 Cu, Si, 2 H and 2 Br in all, on 0.88 nm², which makes 1.14 of the added species per nm².", "definition": "A binding energy is the energy that takes one electron out of that atom's core shell, with the other electrons relaxed and the nuclei held, as in the main line of an X-ray photoelectron spectrum (XPS). It counts from the Fermi level. For a shift from a gas, the clean face's work function is added. A shift is this line less the other, so that a positive one is a higher binding energy. Its initial-state part is the change in the depth of the shell's Kohn–Sham level without a hole, and its final-state part is the rest, which is negative where the hole is better screened. Satellites, multiplets and vibrations are left out.", "method": "Plane-wave PAW DFT in VASP 6.6.1, in r²SCAN, RPBE and PBEsol, all on that one structure, with a cutoff of 450 eV, real-space projectors, Gaussian smearing of 0.15 eV, a shifted 4×4 mesh, and the Coulomb kernel cut off across the vacuum. The PAW files are Cu, Si_GW, H and Br_GW. Each energy is the difference of two self-consistent total energies, with and without the hole (ΔSCF). The hole is spherical and has no spin, and the rest of the core is frozen. The runs have no spin. The electron goes to the Fermi level. Our own classical correction, for a charge and its mirror image with the calculated dipole, takes out the repulsion of the hole's periodic images. Charges are Bader's, from critic2, and count the hole's own. They're only a rough guide to a shift, since a hole makes its atom's basin swell, and the border between two atoms of one element moves easily. So a species' gain of Bader electrons overstates what the hole draws from the slab, most of all where its atom is bonded to the surface. A bond here is a distance within about 0.4 Å of the sum of two covalent radii. For H that is 0.3 Å, so a line's fragment may be named without an H that bridges to the surface.", "scale": "The calculation gives only differences, so each functional is made to match one measured line of each element, which no shift depends on: Si 2p3/2 at 107.1 eV in SiH4 gas (our estimate from the 107.3 eV that Ozaki et al., 2016 give for Si 2p, which we take for the doublet's centre); Br 3d5/2 at 77.36 eV in HBr gas (as given by Beach, 1985); Cu 2p3/2 at 932.7 eV from the Fermi level in copper (as given by the X-Ray Data Booklet).", "known_errors": "Our lab check was on faces of metals, clean and with atoms or small molecules. r²SCAN missed 19 measured shifts of the substrate's own top atoms by 0.07 eV on average, or 20% of their mean size (RPBE by 0.06 eV and PBEsol by 0.06 eV), and by 0.1 at most, and had the right sign in 15 of the 15 of 0.2 eV or more. It missed 34 binding energies by 0.20 eV on average, or 0.05% (RPBE by 0.26 eV and PBEsol by 0.27 eV), and by 0.7 at most. In a change of those from one species or surface to another it missed by 0.29 eV, or 23% of the changes' mean size. That met our own marks. It had no case like this one, with such a species on this sort of substrate, so these values' errors may be larger. On the molecules by which we chose the PAW files, r²SCAN's shifts differed on average from those of all-electron PySCF, whose whole core relaxes, by 0.18 eV for Si (7%; 6 molecules; 0.11 eV in the final-state part alone), 0.08 eV for Br (3%; 4 molecules; 0.01 eV in the final-state part alone) and 0.09 eV for Cu (16%; 3 molecules; 0.10 eV in the final-state part alone). In tests on Al, Cu or Ru, a line moved by 0.02 eV on average and 0.07 at most with the holes twice as far apart, at the same coverage (6 holes, in PBEsol); by 0.01 eV on average and 0.02 at most with a finer k-mesh (6 holes, in PBEsol); by 0.04 eV on average and 0.14 at most with a cutoff of 600 eV and exact projectors (6 holes, in r²SCAN). At the top of a tall species the holes' distance moved one by 0.11 eV. No thicker slab of a metal was tested. No shift of a surface species from a free molecule was checked against measurements, and such a one also has the error of the face's vacuum level. The lines are for this coverage, and include the field of the species in the other cells. In three PBEsol tests outside metals, a quarter of the coverage moved a line by 0.14 to 0.37 eV, or 14 to 27% of the species' change to the vacuum level. A line also depends on its structure: bonds 0.02 Å shorter moved one molecule's Hf 4f by 0.22 eV.", "substrate": {"about": "Its own lines are of a hole in a supercell of 64 atoms of the bulk crystal, at the slab's calculated lattice. The scales' crystals have lattices of their own, so even a pure metal's line can differ a little from the one that sets its scale.", "binding_energy_eV": {"Cu 2p3/2": {"r²SCAN": 932.8, "RPBE": 932.81, "PBEsol": 932.81}}, "clean_face's_work_function_eV": {"r²SCAN": 4.85, "RPBE": 4.61, "PBEsol": 4.92}, "work_function_with_the_species_in_r²SCAN_eV": 4.81}, "lines": [{"line": "Si 2p3/2", "atom": "Si1", "which_is": "Si in BrH2Si, bonded to 2 H and Br, and to 3 Cu of the surface", "atoms_like_it_with_itself": 1, "bond_lengths_ang": {"H": [1.48, 1.57], "Br": [2.32], "surface Cu": [2.31, 2.36, 2.51]}, "height_over_the_clean_face's_outermost_heavy_atom_ang": 1.9, "binding_energy_eV": {"r²SCAN": 100.25, "RPBE": 100.26, "PBEsol": 100.28}, "shifts": [{"from": "free SiH2Br2's Si bonded to 2 H and 2 Br", "eV": {"r²SCAN": -3.44, "RPBE": -3.49, "PBEsol": -3.24}, "initial-state_part_in_r²SCAN_eV": -0.38, "final-state_part_in_r²SCAN_eV": -3.06}], "in_r²SCAN": {"bader_charge_without_and_with_the_hole_e": [1.71, 0.73], "species'_gain_of_bader_electrons_with_the_hole": 1.05, "correction_for_the_hole's_images_already_included_eV": -0.01}}, {"line": "Br 3d5/2", "atom": "Br2", "which_is": "Br, bonded to 3 Cu of the surface", "atoms_like_it_with_itself": 1, "bond_lengths_ang": {"surface Cu": [2.48, 2.51, 2.53]}, "height_over_the_clean_face's_outermost_heavy_atom_ang": 2.0, "binding_energy_eV": {"r²SCAN": 68.72, "RPBE": 68.82, "PBEsol": 68.79}, "shifts": [{"from": "free SiH2Br2's Br bonded to Si", "eV": {"r²SCAN": -2.88, "RPBE": -2.97, "PBEsol": -2.75}, "initial-state_part_in_r²SCAN_eV": 0.25, "final-state_part_in_r²SCAN_eV": -3.13}], "in_r²SCAN": {"bader_charge_without_and_with_the_hole_e": [-0.45, 0.02], "species'_gain_of_bader_electrons_with_the_hole": 0.59, "correction_for_the_hole's_images_already_included_eV": -0.01}}, {"line": "Br 3d5/2", "atom": "Br3", "which_is": "Br in BrH2Si, bonded to Si, and to Cu of the surface", "atoms_like_it_with_itself": 1, "bond_lengths_ang": {"Si": [2.32], "surface Cu": [2.79]}, "height_over_the_clean_face's_outermost_heavy_atom_ang": 2.8, "binding_energy_eV": {"r²SCAN": 69.1, "RPBE": 69.16, "PBEsol": 69.1}, "shifts": [{"from": "free SiH2Br2's Br bonded to Si", "eV": {"r²SCAN": -2.5, "RPBE": -2.64, "PBEsol": -2.44}, "initial-state_part_in_r²SCAN_eV": 0.32, "final-state_part_in_r²SCAN_eV": -2.82}], "in_r²SCAN": {"bader_charge_without_and_with_the_hole_e": [-0.62, -0.04], "species'_gain_of_bader_electrons_with_the_hole": 0.65, "correction_for_the_hole's_images_already_included_eV": -0.04}}, {"line": "Cu 2p3/2", "atom": "Cu4", "which_is": "surface Cu bonded to 9 Cu, and to Si and Br of the species", "atoms_like_it_with_itself": 1, "bond_lengths_ang": {"Cu": "2.49 to 2.60", "species Si": [2.51], "species Br": [2.79]}, "height_over_the_clean_face's_outermost_heavy_atom_ang": 0.1, "binding_energy_eV": {"r²SCAN": 932.81, "RPBE": 932.81, "PBEsol": 932.81}, "shifts": [{"from": "the substrate's own line", "eV": {"r²SCAN": 0.01, "RPBE": 0.0, "PBEsol": 0.0}, "initial-state_part_in_r²SCAN_eV": -0.07, "final-state_part_in_r²SCAN_eV": 0.08}], "in_r²SCAN": {"bader_charge_without_and_with_the_hole_e": [0.05, 0.57], "correction_for_the_hole's_images_already_included_eV": 0.0}}, {"line": "Cu 2p3/2", "atom": "Cu5", "which_is": "surface Cu bonded to H and 9 Cu, and to Si of the species", "atoms_like_it_with_itself": 1, "bond_lengths_ang": {"H": [1.79], "Cu": "2.47 to 2.61", "species Si": [2.36]}, "height_over_the_clean_face's_outermost_heavy_atom_ang": 0.1, "binding_energy_eV": {"r²SCAN": 933.03, "RPBE": 933.03, "PBEsol": 933.04}, "shifts": [{"from": "the substrate's own line", "eV": {"r²SCAN": 0.23, "RPBE": 0.22, "PBEsol": 0.23}, "initial-state_part_in_r²SCAN_eV": 0.28, "final-state_part_in_r²SCAN_eV": -0.05}], "in_r²SCAN": {"bader_charge_without_and_with_the_hole_e": [0.05, 0.56], "correction_for_the_hole's_images_already_included_eV": 0.0}}, {"line": "Cu 2p3/2", "atom": "Cu6", "which_is": "surface Cu bonded to 9 Cu, and to Br of the species", "atoms_like_it_with_itself": 3, "bond_lengths_ang": {"Cu": "2.48 to 2.59", "species Br": [2.53]}, "height_over_the_clean_face's_outermost_heavy_atom_ang": 0.0, "binding_energy_eV": {"r²SCAN": 932.59, "RPBE": 932.6, "PBEsol": 932.6}, "shifts": [{"from": "the substrate's own line", "eV": {"r²SCAN": -0.21, "RPBE": -0.21, "PBEsol": -0.21}, "initial-state_part_in_r²SCAN_eV": -0.32, "final-state_part_in_r²SCAN_eV": 0.11}], "in_r²SCAN": {"bader_charge_without_and_with_the_hole_e": [0.1, 0.6], "range_of_the_like_atoms'_initial-state_shifts_from_this_one_eV": [0.0, 0.06], "correction_for_the_hole's_images_already_included_eV": 0.0}}, {"line": "Cu 2p3/2", "atom": "Cu7", "which_is": "surface Cu bonded to 9 Cu, and to Si of the species", "atoms_like_it_with_itself": 1, "bond_lengths_ang": {"Cu": "2.49 to 2.57", "species Si": [2.31]}, "height_over_the_clean_face's_outermost_heavy_atom_ang": 0.0, "binding_energy_eV": {"r²SCAN": 933.07, "RPBE": 933.07, "PBEsol": 933.07}, "shifts": [{"from": "the substrate's own line", "eV": {"r²SCAN": 0.27, "RPBE": 0.26, "PBEsol": 0.26}, "initial-state_part_in_r²SCAN_eV": 0.34, "final-state_part_in_r²SCAN_eV": -0.07}], "in_r²SCAN": {"bader_charge_without_and_with_the_hole_e": [-0.1, 0.42], "correction_for_the_hole's_images_already_included_eV": 0.0}}], "agreement_of_the_functionals": {"shifts_whose_sign_they_agree_on": 6, "shifts_whose_sign_they_disagree_on": 0, "other_shifts_within_0.1_eV_of_zero_in_one_or_more": 1, "their_mean_span": "0.10 eV, or 7% of the shifts' mean size"}, "clean_face's_top_atoms'_binding_energies_in_r²SCAN_eV": ["Cu bonded to 9 Cu, 0.0 Å deep: 932.48", "Cu bonded to 12 Cu, 2.0 Å deep: 932.77"], "structure": {"about": "In Å, with z along the outward normal. The atoms with lines are numbered, and the rest of the species and the slab's nearest atoms follow.", "cell_ang": [[10.07, 0.0, 0.0], [-5.035, 8.721, 0.0], [0.0, 0.0, 20.0]], "atoms": ["Si1 0.00 0.00 0.00", "Br2 3.74 1.98 0.12", "Br3 -0.34 -2.13 0.87", "Cu4 -0.07 -1.68 -1.87", "Cu5 -1.41 0.54 -1.82", "Cu6 2.40 2.72 -1.89", "Cu7 1.16 0.49 -1.93", "H 0.59 0.71 1.16", "H -1.48 0.52 -0.03", "Cu -3.88 0.50 -1.97", "Cu 1.19 3.40 -3.94", "Cu 4.98 2.72 -1.90", "Cu 2.43 1.23 -3.94", "Cu -0.09 1.23 -3.96", "Cu 1.16 4.88 -1.93", "Cu -2.61 2.72 -1.95", "Cu 1.18 -0.96 -3.97", "Cu -1.36 -3.82 -1.96", "Cu -0.10 2.71 -1.94", "Cu 3.68 0.47 -1.88", "Cu 1.19 -3.84 -1.95", "Cu 2.44 -1.69 -1.94", "Cu -0.08 -3.11 -3.95", "Cu -1.33 -0.94 -3.92", "Cu -2.58 1.23 -3.94", "Cu 3.69 3.41 -3.96", "Cu -2.64 -1.68 -1.96", "Cu 3.69 -0.92 -3.94", "Cu -2.60 -3.14 -3.97", "Cu 2.44 -3.13 -3.97", "Cu -3.86 -0.95 -3.97", "Cu -1.34 3.41 -3.97"]}, "run_times": ["the ground state of a slab in VASP, in PBEsol and then RPBE and then r²SCAN (69 atoms): 2,992 s on 16 vCPUs (AMD EPYC).", "a core hole of a slab in VASP, in PBEsol and then RPBE and then r²SCAN, 7 runs (69 atoms): 1,337 to 2,780 s each on 16 vCPUs (AMD EPYC, Intel Xeon)."]}